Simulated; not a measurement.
{"material": "amorphous Sn₃₈In₃₆Hf₂₆ oxide", "family": "amorphous oxide semiconductors", "design": {"base": "In", "second": "Hf", "second_percent": 26, "third": "Sn", "third_percent": 38, "fourth": null, "fourth_percent": 0}, "nominal_atomic_percent": {"Hf": 9.22, "In": 12.77, "O": 64.54, "Sn": 13.48}, "method": "One cell of this glass, which learned potentials quenched from the melt and DFT then relaxed. One cell's values scatter about the glass's. Springs kept the hot anions from pairing. So fast a quench leaves more disorder than a real glass has, and the composition may really crystallise or unmix. VASP then calculated the cells in r²SCAN+rVV10 at one k-point, without spin. A cell counts as relaxed if no force is over 0.15 eV/Å. A learned potential proposes how the ions follow a strain or a field, and directions in which it slides are pinned. That can leave one cell's modulus a fifth too high. The moduli are Voigt's averages, an upper bound. Neighbours are counted within 1.32 times the cation's usual distance to its three nearest anions, and their means are over the cations. The mean bond length averages each kind of bond's median. The formation energy is from the elements' crystals and molecules, whose runs had their own cutoff and k-meshes, with no correction. The electrons' responses are plain r²SCAN's. The spectrum is of independent electrons on a finer mesh, with the empty bands raised by HSE06's shift. Tauc's line is fitted where α is 30,000 to 200,000 per cm, and no gap is given where it ends well below the cells' lowest transitions. The index is at 633 nm, from ε∞ in a finite field, with that spectrum's dispersion.", "check_against_measurements": {"summary": "Against measurements on dense films and bulk glasses of oxides and oxynitrides, this method's mean error, and its root-mean-square error in a change, were: density 1% low and 5% (45 cases); Young's modulus 18% low and 21% (29 cases); index 1% high and 3% (34 cases); dielectric constant κ 3% low and 37% (76 cases); Tauc gap 13% low and 23% (31 cases, and 1 with no value). Over amorphous materials of all sorts, they were 1% high and 2% for 50 bond lengths, and 1% high and 13% for 53 coordination numbers. No formation energy or thermal conductivity was compared.", "properties": {"density": {"bar": "met", "least_change_taken_as_resolved": "12%"}, "Young's modulus": {"bar": "missed, with an error in a change of 21% (23% among films), against a bar of 11% and 64% for predicting no change", "least_change_taken_as_resolved": "26%"}, "refractive index": {"bar": "missed, with an error in a change of 4.1% among films, against a bar of 3.5% and 19% for predicting no change", "least_change_taken_as_resolved": "7%"}, "dielectric constant κ": {"bar": "missed, with an error in a change of 37% (45% among films), against a bar of 15% and 90% for predicting no change", "least_change_taken_as_resolved": "57%"}, "mean bond length": {"bar": "missed, with an error in a change of 2.7% among films, against a bar of 2% and 22% for predicting no change", "least_change_taken_as_resolved": "4%"}, "mean coordination number": {"bar": "missed, with an error in a change of 13% (15% among films), against a bar of 10% and 69% for predicting no change", "least_change_taken_as_resolved": "17%"}}}, "atoms_in_the_cell": {"Hf": 9, "In": 12, "O": 62, "Sn": 13}, "density_g_per_cm3": 7.596, "youngs_modulus_gpa": 135.705, "mean_coordination": 5.971, "mean_bond_length_angstrom": 2.106, "formation_energy_ev_per_atom": -2.326, "bulk_modulus_gpa": 114.553, "shear_modulus_gpa": 52.092, "failures": [], "structure_from_the_learned_potential": {"cubic_cell_side_angstrom": 10.663, "positions_angstrom": {"Hf": [[3.162, 3.778, 6.312], [3.27, 1.859, 9.058], [1.015, 6.743, 6.597], [8.083, 3.996, 0.814], [3.704, 9.695, 4.373], [7.825, 0.614, 9.993], [2.537, 9.931, 1.362], [9.143, 9.5, 7.305], [4.97, 9.799, 9.952]], "In": [[6.806, 8.743, 4.98], [10.471, 9.212, 0.017], [2.661, 6.868, 10.113], [1.247, 3.557, 1.251], [5.965, 5.19, 4.193], [0.704, 1.233, 5.28], [2.382, 9.48, 7.512], [5.86, 0.909, 6.794], [7.036, 9.567, 1.946], [0.311, 1.607, 8.758], [4.741, 4.017, 0.993], [2.157, 6.388, 3.522]], "O": [[1.846, 0.299, 8.714], [5.356, 2.351, 2.363], [7.888, 0.474, 3.12], [8.798, 10.117, 0.918], [7.374, 4.381, 7.345], [1.277, 6.054, 8.681], [0.692, 0.173, 1.182], [6.256, 6.754, 5.791], [5.471, 8.869, 3.236], [9.981, 0.875, 6.861], [9.923, 3.013, 5.353], [9.958, 5.616, 7.051], [1.582, 2.47, 10.212], [4.912, 9.013, 6.008], [9.569, 10.428, 9.148], [8.933, 8.075, 5.688], [4.548, 0.265, 8.306], [6.03, 6.442, 8.646], [8.061, 8.369, 3.342], [8.393, 7.626, 7.977], [8.768, 2.05, 0.503], [2.815, 7.648, 6.556], [9.675, 7.282, 10.356], [10.594, 2.596, 2.676], [0.462, 5.155, 3.113], [4.016, 3.646, 9.731], [0.362, 8.66, 7.28], [0.666, 7.393, 4.702], [10.605, 8.17, 2.107], [7.471, 1.58, 8.259], [7.909, 3.215, 2.852], [7.458, 10.166, 6.354], [3.043, 3.624, 2.194], [4.314, 6.04, 0.354], [5.067, 0.817, 4.665], [9.778, 3.259, 8.449], [8.069, 5.194, 4.778], [3.915, 8.275, 8.803], [6.13, 5.253, 2.099], [4.665, 3.667, 4.772], [8.219, 5.358, 9.818], [4.231, 6.395, 3.551], [1.761, 8.683, 10.548], [4.262, 5.276, 7.29], [4.748, 2.705, 7.483], [6.462, 3.622, 10.361], [10.401, 10.561, 3.901], [2.647, 8.602, 3.061], [4.213, 8.733, 0.865], [2.058, 2.698, 7.569], [6.745, 7.757, 0.847], [2.276, 2.516, 4.869], [6.233, 0.273, 0.491], [3.101, 0.453, 2.962], [3.588, 0.472, 0.058], [8.766, 5.44, 2.136], [6.961, 9.368, 9.294], [2.041, 5.291, 5.594], [10.264, 4.485, 0.294], [2.3, 10.423, 5.624], [7.135, 2.228, 5.617], [1.703, 6.0, 1.16]], "Sn": [[8.1, 6.187, 6.54], [5.072, 7.136, 1.851], [10.128, 5.193, 9.049], [4.715, 7.264, 7.184], [6.692, 1.871, 3.743], [9.502, 4.151, 3.746], [7.537, 7.318, 9.744], [5.645, 4.301, 8.549], [8.604, 2.675, 6.896], [3.706, 2.27, 3.526], [9.703, 0.888, 2.135], [9.941, 8.585, 3.945], [10.389, 6.321, 1.435]]}}, "structure_relaxed_by_dft": {"cubic_cell_side_angstrom": 10.646, "positions_angstrom": {"Hf": [[3.183, 3.748, 6.285], [3.239, 1.853, 9.056], [1.024, 6.731, 6.603], [8.042, 4.022, 0.848], [3.701, 9.658, 4.407], [7.781, 0.637, 9.994], [2.509, 9.88, 1.383], [9.148, 9.528, 7.267], [4.931, 9.771, 9.952]], "In": [[6.813, 8.739, 4.958], [10.461, 9.209, 10.622], [2.675, 6.829, 10.075], [1.242, 3.587, 1.246], [6.011, 5.146, 4.165], [0.718, 1.254, 5.291], [2.385, 9.477, 7.53], [5.844, 0.887, 6.791], [7.023, 9.56, 1.948], [0.281, 1.62, 8.763], [4.731, 3.993, 0.981], [2.185, 6.361, 3.585]], "O": [[1.797, 0.287, 8.751], [5.365, 2.326, 2.344], [7.894, 0.469, 3.136], [8.782, 10.103, 0.906], [7.355, 4.401, 7.326], [1.286, 6.014, 8.646], [0.694, 0.181, 1.168], [6.243, 6.749, 5.763], [5.453, 8.831, 3.238], [9.955, 0.883, 6.846], [9.916, 3.032, 5.362], [9.928, 5.644, 7.065], [1.566, 2.498, 10.188], [4.943, 9.033, 6.032], [9.517, 10.425, 9.128], [8.912, 8.092, 5.675], [4.504, 0.258, 8.302], [6.013, 6.451, 8.616], [8.066, 8.34, 3.306], [8.362, 7.658, 7.961], [8.722, 2.057, 0.534], [2.829, 7.668, 6.462], [9.679, 7.261, 10.319], [10.577, 2.6, 2.678], [0.513, 5.139, 3.097], [3.986, 3.653, 9.701], [0.372, 8.648, 7.261], [0.61, 7.323, 4.702], [10.634, 8.18, 2.093], [7.447, 1.586, 8.245], [7.896, 3.233, 2.886], [7.457, 10.173, 6.327], [3.047, 3.59, 2.181], [4.328, 6.015, 0.354], [5.066, 0.786, 4.652], [9.751, 3.283, 8.437], [8.097, 5.217, 4.777], [3.898, 8.244, 8.778], [6.177, 5.21, 2.058], [4.681, 3.636, 4.747], [8.161, 5.375, 9.818], [4.263, 6.321, 3.535], [1.763, 8.646, 10.515], [4.252, 5.269, 7.266], [4.74, 2.694, 7.475], [6.452, 3.589, 10.33], [10.408, 10.549, 3.898], [2.64, 8.541, 3.107], [4.181, 8.687, 0.871], [2.057, 2.642, 7.52], [6.729, 7.754, 0.846], [2.282, 2.523, 4.832], [6.19, 0.279, 0.505], [3.095, 0.409, 2.973], [3.552, 0.454, 0.08], [8.776, 5.467, 2.166], [6.917, 9.372, 9.289], [2.052, 5.276, 5.6], [10.187, 4.46, 0.303], [2.307, 10.43, 5.643], [7.105, 2.251, 5.62], [1.689, 5.925, 1.076]], "Sn": [[8.08, 6.207, 6.531], [5.079, 7.106, 1.85], [10.088, 5.21, 9.06], [4.71, 7.254, 7.151], [6.689, 1.865, 3.748], [9.52, 4.159, 3.745], [7.509, 7.331, 9.721], [5.639, 4.301, 8.534], [8.578, 2.699, 6.885], [3.711, 2.236, 3.496], [9.696, 0.891, 2.13], [9.937, 8.579, 3.927], [10.394, 6.328, 1.431]]}}, "run_times": ["melt and quench on the learned potential PET-MAD-S 1.6 (with VASP's single points, to correct its pressure), 6 runs (96 to 104 atoms): 2,192 to 12,059 s each on 16 vCPUs (AMD EPYC, Intel Xeon).", "r²SCAN+rVV10 relaxation in VASP, 6 runs (96 to 104 atoms): 574 to 2,874 s each on 16 vCPUs (AMD EPYC, Intel Xeon).", "r²SCAN response to a field in VASP, 4 runs (96 to 104 atoms): 972 to 1,629 s each on 16 vCPUs (Intel Xeon).", "r²SCAN+rVV10 force constants in VASP, 4 runs (96 to 104 atoms): 910 to 1,582 s each on 16 vCPUs (AMD EPYC, Intel Xeon).", "r²SCAN+rVV10 elastic constants in VASP, with no result, 2 runs: 1,810 to 4,427 s each on 16 vCPUs (Intel Xeon).", "HSE06 levels in VASP, 4 runs (96 to 104 atoms): 216 to 351 s each on 16 vCPUs (AMD EPYC, Intel Xeon).", "r²SCAN optical spectrum in VASP, 4 runs (96 to 104 atoms): 1,043 to 1,709 s each on 16 vCPUs (AMD EPYC, Intel Xeon).", "r²SCAN+rVV10 elastic constants in VASP, 4 runs (96 to 104 atoms): 1,256 to 1,953 s each on 16 vCPUs (AMD EPYC, Intel Xeon)."]}